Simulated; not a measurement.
{"formula": "CdGaSbSe", "space_group": "R3m", "property": "surface energy and band edges", "of": {"face": "(0 1 -1 8)", "terminations": ["CdGaSb, with Se at 0.14 Å beneath it as cut", "Se, with CdGaSb at 0.14 Å beneath it as cut"]}, "method": {"name": "r²SCAN+rVV10 on a slab, with HSE06 for the band edges that are marked so", "program": "dft", "known_error": "In our tests on ten faces, ionisation energies were on average 0.4 eV off in HSE06 and 0.8 in r²SCAN, and up to 1.1 and 1.7 too low (MgO), and seven faces' affinities 0.3 and 0.4 eV off on average, and up to 0.9 and 1.2; the surface energy is untested."}, "notes": ["The cut breaks 1.9 Cd–Sb (2.78 Å), 1.9 Cd–Se (2.68 Å), 1.9 Ga–Sb (2.63 Å) and 1.9 Ga–Se (2.46 Å) bonds per nm², for the two new faces together.", "The slab's two sides differ, so its energy and stress are their means, and any pair of numbers is in the order of the terminations.", "The slab is bare and stoichiometric. A learned potential (PET-OMat) chose its cut and starting positions, from which r²SCAN+rVV10 relaxed it, with its middle held. A reconstruction may have been missed.", "The remaining notes are on the crystal's structure and ground state.", "Without spin–orbit coupling, a narrow gap in r²SCAN+rVV10 of a compound of Sb, Te, Hg or Tl can be too wide as well as too narrow.", "With spin–orbit coupling a gap in r²SCAN+rVV10 is usually too narrow, so it needn't be nearer the real one than the gap without."], "values": {"mean_surface_energy_J_per_m2": 0.56, "ionisation_energy_eV": [4.95, 5.12], "electron_affinity_eV": [4.34, 4.51], "ionisation_energy_hse06_eV": [5.12, 5.27], "electron_affinity_hse06_eV": [4.15, 4.3], "mean_tensile_surface_stress_averaged_over_directions_N_per_m": 0.4, "outer_atoms_move_out_from_slab_middle_A": [{"Sb": 0.35, "Ga": -0.44, "Cd": -0.64}, {"Se": 0.21}]}, "structure": {"cell": {"a": 4.305, "c": 21.238}, "sites": [["Cd", "3a", 0, 0, 0], ["Ga", "3a", 0, 0, 0.4956], ["Sb", "3a", 0, 0, 0.8692], ["Se", "3a", 0, 0, 0.3799]], "relaxed_in": "r²SCAN+rVV10", "starting_structure": "a guess, made by putting other elements into a structure that a learned potential had relaxed, and scaling its cell", "slab": {"atoms": 40, "thickness_A": 21.6, "surface_cell": {"a": 4.31, "b": 12.21, "gamma": 90.0}}}, "ground_state": {"method": "r²SCAN+rVV10", "program": "dft", "energy_above_hull_meV_per_atom": 13, "magnetic_order": "none"}, "notes_on_the_results": {"notes": ["The values leave out spin–orbit coupling, which takes the crystal's gap from 0.61 to 0.41 eV, and can move both band edges."]}, "run_times": {"this_property": ["The learned potential PET-OMat, first guess at the structure, which DFT may not use (4 atoms): 14 s on 4 vCPUs (AMD EPYC).", "The learned potential PET-OMat, screening and relaxations of candidate slabs, 3 runs (at most 128 atoms): from 29 s (1 face) to 2.3 min (12 faces) on 16 vCPUs, summing to 3.5 min.", "r²SCAN+rVV10 relaxation in a fixed cell, 7 runs (cell with vacuum): from 30 s (16 atoms, 18 k-points, 5 steps) to 87 s (40 atoms, 12 k-points, 6 steps) on 16 vCPUs (AMD EPYC), summing to 6.6 min.", "r²SCAN+rVV10 single point, 14 runs: from 18 s (28 atoms, 8 k-points, cell with vacuum) to 3.9 min (48 atoms, 56 k-points, cell with vacuum) on 16 vCPUs (AMD EPYC), summing to 17 min.", "r²SCAN+rVV10 single point, 6 runs: from 16 s (4 atoms, 256 k-points) to 2.0 min (4 atoms, 1,872 k-points) on 4 vCPUs (AMD EPYC), summing to 4.2 min.", "r²SCAN+rVV10 single point with band energies, 3 runs (cell with vacuum): from 91 s (40 atoms, 21 k-points, bands at 21 k-points) to 3.5 min (24 atoms, 104 k-points, bands at 35 k-points) on 16 vCPUs (AMD EPYC), summing to 6.6 min.", "r²SCAN+rVV10 single point with band energies (4 atoms, 196 k-points, bands at 1 k-point): 8 s on 4 vCPUs (AMD EPYC).", "HSE06 single point with band energies (4 atoms, 196 k-points, bands at 3 k-points): 24 s on 16 vCPUs (AMD EPYC).", "HSE06 single point, 3 runs (cell with vacuum): from 9.9 min (16 atoms, 15 k-points) to 21 min (28 atoms, 8 k-points) on 16 vCPUs (AMD EPYC), summing to 47 min.", "Together these used 22 vCPU-hours.", "These runs were for 4 cuts of its faces together."]}}